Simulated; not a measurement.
{"formula": "Pd3S2", "space_group": "C2/c", "property": "relaxed structure and formation energy", "method": {"name": "r²SCAN", "program": "dft", "known_error": "On compounds other than oxides and halides in our tests, it missed measured formation enthalpies by 0.06 eV per atom and volumes by 1.6% on average. Its competing phases and elements may have used any of our builds. Put on one zero, their energies agreed within 0.13 meV per atom in nine of ten, but about one magnetic run in fifty ended in another state."}, "notes": ["A learned potential took the relaxation's first steps, and DFT finished it. No distortion of lower symmetry was looked for, except any that an order of spins or orbitals brings, so the crystal may be unstable against one.", "The hull is built from a list of measured and predicted phases of these elements, in the same method. Most of those were relaxed by a learned potential and then loosely by DFT, which in a few left the potential's cell as it was.", "In our tests the cohesive energies of 22 transition metals missed by 0.4 eV per atom on average, and a compound carries its elements' errors in proportion.", "The states at the Fermi level are averaged over about 0.1 eV.", "A label such as Pd1 counts that element's sites, in the structure's order."], "structure": {"cell": {"a": 11.451, "b": 5.754, "c": 5.698, "beta": 117.17}, "sites": [["Pd", "4e", 0, 0.109, 0.25], ["Pd", "8f", 0.1321, 0.4646, 0.7724], ["S", "8f", 0.1477, 0.1835, 0.0834]], "relaxed_in": "r²SCAN", "before_relaxation": {"source": "a calculated one from the Alexandria database", "space_group": "C2/c", "cell": {"a": 11.642, "b": 5.814, "c": 5.62, "beta": 117.86}, "sites": [["Pd", "4e", 0, 0.1174, 0.25], ["Pd", "8f", 0.1303, 0.4548, 0.747], ["S", "8f", 0.1474, 0.1835, 0.0775]]}}, "values": {"formation_energy_eV_per_atom": -0.276, "energy_above_hull_meV_per_atom": 114, "cohesive_energy_eV_per_atom": 3.92, "band_gap_eV": 0.0, "states_at_fermi_level_per_eV_per_atom": 0.45, "unenhanced_sommerfeld_coefficient_mJ_per_K2_per_mol_of_atoms": 1.05, "density_g_per_cm3": 7.62, "volume_Å3_per_atom": 16.7, "magnetic_order": "none", "dimensions_of_bonding": 3, "is_polar": false, "nearest_neighbours_Å": {"Pd–S": 2.33}, "neighbours": {"Pd1": "4 S (2 at 2.33 and 2 at 2.52 Å) and 2 Pd at 2.85 Å [PdS₄, with angles of 94, 96, 100 and 159°]", "Pd2": "3 S (1 at 2.34, 1 at 2.35 and 1 at 2.42 Å) and 4 Pd (1 at 2.85, 2 at 2.88 and 1 at 2.92 Å)", "S": "5 Pd at 2.33 to 2.52 Å"}, "lowest_mixture_of_other_formulas": [{"formula": "Pd16S7", "space_group": "I-43m", "share_of_atoms": 0.511, "formation_energy_eV_per_atom": -0.315, "structure_is_from": "the Materials Project"}, {"formula": "PdS", "space_group": "P4_2/m", "share_of_atoms": 0.489, "formation_energy_eV_per_atom": -0.467, "structure_is_from": "the Materials Project"}], "energy_above_that_mixture_meV_per_atom": 114}, "notes_on_the_results": {"notes": ["Through its 4 S, Pd1 shares edges with 2 Pd, and corners with 12 Pd (Pd–S–Pd 75 to 139°). Through its 3 S, Pd2 shares an edge with 1 Pd, and corners with 10 Pd (Pd–S–Pd 75 to 139°).", "The formation energy is relative to fcc Pd (ferromagnetic in r²SCAN, unlike the real metal; the moments lower that metal by about 10 meV per Pd atom) and orthorhombic S₈.", "Another structure of this formula, one built by analogy with a form of Ni₃S₂, in space group R32, lies 1 meV per atom above the crystal, which counts as a tie, and its volume is about 3% larger.", "No lower state came from starting with parallel spins."]}, "run_times": {"relaxation_and_ground_state": ["The learned potential PET-MAD, first guess at the structure, which DFT may not use (10 atoms): 11 s on 4 vCPUs (AMD EPYC).", "r²SCAN single point, 2 runs (10 atoms): 12 s (200 k-points, light settings) and 14 s (60 k-points, spin-polarised) on 4 vCPUs (AMD EPYC).", "r²SCAN single point, 3 runs (10 atoms): from 8 s (200 k-points, spin-polarised, light settings) to 12 s (576 k-points) on 16 vCPUs (AMD EPYC), summing to 30 s.", "r²SCAN relaxation (10 atoms, 245 k-points, 8 steps): 17 s on 16 vCPUs (AMD EPYC).", "r²SCAN single point with band energies (10 atoms, 288 k-points, bands at 403 k-points): 19 s on 16 vCPUs (AMD EPYC).", "Together these used 20 vCPU-minutes."]}}